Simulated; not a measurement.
{"formula": "Cs2LiYbAt6", "space_group": "Fm-3m", "property": "relaxed structure and formation energy", "method": {"name": "r²SCAN+rVV10", "program": "dft", "known_error": "On compounds with a large volume per atom in our tests, it missed measured formation enthalpies by 0.06 eV per atom and volumes by 1.7% on average."}, "notes": ["A learned potential took the relaxation's first steps, and DFT finished it. No distortion of lower symmetry was looked for, except any that an order of spins or orbitals brings, so the crystal may be unstable against one.", "The hull is built from a list of measured and predicted phases of these elements, in the same method. Most of those were relaxed by a learned potential and then loosely by DFT, which in a few left the potential's cell as it was.", "The states at the Fermi level are averaged over about 0.1 eV.", "Our list of phases has no other structure of this formula, so none was compared.", "Nearly all the compounds of At from which the hull is built are copies of like elements' compounds, so a missing competing phase is likelier than usual.", "r²SCAN binds trivalent Yb too weakly, by about 0.6 eV for each Yb atom beyond its usual error, and divalent YbCl₂ by 0.4, in our tests against measurement. It also puts Yb's filled 4f levels too high, which narrows the gap of a compound of divalent Yb or closes it. Spin–orbit coupling, left out unless a result names it, is strong in At. In our r²SCAN tests it raised four astatides' formation energies by 0.2 eV per At atom, lowered KAtF₄'s by as much, and narrowed the astatides' gaps by up to 0.9 eV.", "Astatine has no stable isotope, so this crystal is radioactive.", "r²SCAN+rVV10 can give a metal moments that are too large, or that the real one lacks, and can choose the wrong order."], "caution": "Some of these results are doubtful; see the notes after them.", "values": {"formation_energy_eV_per_atom": -1.333, "energy_above_hull_meV_per_atom": 17, "band_gap_eV": 0.0, "states_at_fermi_level_per_eV_per_atom": 1.04, "unenhanced_sommerfeld_coefficient_mJ_per_K2_per_mol_of_atoms": 2.45, "density_g_per_cm3": 6.32, "volume_Å3_per_atom": 44.82, "magnetic_order": "antiferromagnetic", "kind_of_order_is_decided_in_this_method": false, "net_moment_μB_per_formula_unit": 0.0, "dimensions_of_bonding": 3, "is_polar": false, "nearest_neighbours_Å": {"Li–At": 2.99, "Yb–At": 3.08, "Cs–At": 4.3}, "neighbours": {"Cs": "12 At at 4.30 Å [CsAt₁₂ cuboctahedron]", "Li": "6 At at 2.99 Å [LiAt₆ octahedron]", "Yb": "6 At at 3.08 Å [YbAt₆ octahedron]", "At": "1 Li at 2.99 Å, 1 Yb at 3.08 Å and 4 Cs at 4.30 Å"}, "lowest_mixture_of_other_formulas": [{"formula": "Cs3YbAt6", "space_group": "P4_2/m", "share_of_atoms": 0.636, "formation_energy_eV_per_atom": -1.447, "structure_is_by_analogy": true}, {"formula": "LiAt", "space_group": "P6_3/mmc", "share_of_atoms": 0.2, "formation_energy_eV_per_atom": -1.147, "structure_is_by_analogy": true}, {"formula": "Yb2At5", "space_group": "P2_1/m", "share_of_atoms": 0.127, "formation_energy_eV_per_atom": -1.324, "structure_is_by_analogy": true}, {"formula": "CsAt3", "space_group": "Pnma", "share_of_atoms": 0.036, "formation_energy_eV_per_atom": -0.846, "structure_is_by_analogy": true}], "energy_above_that_mixture_meV_per_atom": 17}, "structure": {"cell": {"a": 12.148}, "sites": [["Cs", "8c", 0.25, 0.25, 0.25], ["Li", "4a", 0, 0, 0], ["Yb", "4b", 0.5, 0.5, 0.5], ["At", "24e", 0.2462, 0, 0]], "relaxed_in": "r²SCAN+rVV10", "before_relaxation": {"source": "a guess, made by putting other elements into another crystal's structure, with its cell estimated from like compounds, by learned potentials and a fit to DFT's volumes", "space_group": "Fm-3m", "cell": {"a": 12.291}, "sites": [["Cs", "8c", 0.25, 0.25, 0.25], ["Li", "4a", 0, 0, 0], ["Yb", "4b", 0.5, 0.5, 0.5], ["At", "24e", 0.2489, 0, 0]]}}, "notes_on_the_results": {"notes": ["One compound that might be among its lowest competing phases, Yb₆At₁₃ (structure by analogy, space group P-1, with 38 atoms in its primitive cell), went uncalculated, so the energy above the hull may be too low.", "The formation energy is relative to bcc Cs, bcc Li, fcc Yb and solid At₂ (a calculated form, as the solid has never been made).", "The relaxed crystal is itself among the listed phases, one built by analogy with a form of Cs₂LiYI₆.", "The magnetic order is undecided, since the states that were compared may fill their orbitals differently.", "In its magnetic order, a distortion shifts atoms by up to 0.01 Å, which is averaged out in the structure that is given.", "Its bands and formation energy have no values with spin–orbit coupling, since the run with it ended with other moments than the run without, which may or may not be the coupling's doing. Those runs have no gap, with the coupling or without it."]}, "run_times": {"relaxation_and_ground_state": ["The learned potential PET-MAD, first guess at the structure, which DFT may not use (10 atoms): 16 s on 4 vCPUs (AMD EPYC).", "r²SCAN+rVV10 single point, 4 runs (10 atoms): from 60 s (5×5×5 k-mesh, light settings) to 3.4 min (128 k-points, spin-polarised, light settings) on 4 vCPUs (Intel Xeon), summing to 8.9 min.", "r²SCAN+rVV10 single point, 3 runs (20 atoms, 64 k-points, spin-polarised, light settings): 72 s to 2.5 min each on 16 vCPUs (Intel Xeon), summing to 6.0 min.", "r²SCAN+rVV10 relaxation, 4 runs (spin-polarised): from 76 s (10 atoms, 6×6×6 k-mesh, 2 steps) to 10 min (10 atoms, 5×5×5 k-mesh, 15 steps) on 16 vCPUs (Intel Xeon), summing to 27 min.", "r²SCAN+rVV10 relaxation, 2 runs (20 atoms, spin-polarised): 7.3 min (96 k-points, 2 steps) and 15 min (75 k-points, 9 steps) on 32 vCPUs (Intel Xeon).", "r²SCAN+rVV10 single point with band energies (20 atoms, 96 k-points, bands at 39 k-points, spin-polarised): 4.1 min on 32 vCPUs (Intel Xeon).", "r²SCAN+rVV10 single point with density of states (20 atoms, 32 k-points, 256-point k-mesh for the density of states, spin-polarised): 6.3 min on 16 vCPUs (Intel Xeon).", "r²SCAN+rVV10+SOC single point with density of states, 2 runs (20 atoms, 32 k-points, 256-point k-mesh for the density of states): 70 to 75 min each on 32 vCPUs (Intel Xeon).", "r²SCAN+rVV10+SOC single point with density of states, with its SCF unconverged (20 atoms, 32 k-points, 256-point k-mesh for the density of states): 21 min on 16 vCPUs (AMD EPYC).", "Together these used 108 vCPU-hours."]}}